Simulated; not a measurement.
{"formula": "MnPt3Se8", "space_group": "R-3m", "property": "magnetic ordering temperature, exchange couplings and magnons", "method": {"name": "r²SCAN+rVV10 fit to collinear orders' energies, with a classical Monte Carlo", "program": "The DFT code and UppASD 6.0.2", "known_error": "On insulators in our tests, it came within a quarter of the measured ordering temperature for 8 of 17, and was mostly too high."}, "notes": ["These values belong to the calculated collinear order, which may well not be the real one, and another order would have others.", "The couplings are from the energies of collinear orders, with the relaxed crystal held. 6 runs were made, in cells of up to 24 atoms. The k-meshes have 32 to 36 points.", "The Curie–Weiss temperature is much rougher than an ordering temperature, and can have the wrong sign where couplings compete.", "With the same couplings, quantum spins S would have mean-field and Curie–Weiss temperatures (S + 1)/S times as large as these classical ones.", "For Cr, Mn, Fe and Ni, r²SCAN's couplings are about 1.2 to 2.2 times too strong (judging by Alaei et al., arXiv:2504.15764). Classical spins order too low, which partly hides that in the temperature.", "The values leave out spin–orbit coupling.", "The remaining notes are on the crystal's structure and ground state.", "r²SCAN+rVV10 can choose the wrong magnetic order, or give one to a crystal that really has none."], "caution": "Some of these results are doubtful; see the notes after them.", "values": {"neel_temperature_K": null}, "structure": {"cell": {"a": 7.307, "c": 17.502}, "sites": [["Mn", "3a", 0, 0, 0], ["Pt", "9e", 0.5, 0, 0], ["Se", "6c", 0, 0, 0.2569], ["Se", "18h", 0.1659, 0.8341, 0.0774]], "relaxed_in": "r²SCAN+rVV10", "starting_structure": "a calculated one from the Alexandria database"}, "ground_state": {"method": "r²SCAN+rVV10", "program": "dft", "energy_above_hull_meV_per_atom": 28, "magnetic_order": "antiferromagnetic"}, "notes_on_the_results": {"notes": ["The fit is too poor for any of the figures below to be given as a value. Such a misfit comes from couplings of more than two spins, from orbitals that are filled differently in different orders, or from longer couplings than could be fitted.", "They are fitted to E = −Σ J e·e over pairs of unit vectors, so a positive J favours parallel spins. There are 2 couplings, out to 7.3 Å, which take in those of longer bonds. The fit misses the energies by 1.5 meV per spin, where those energies span 24 meV per spin. The spins are Mn 3.0 μB, by the orders' net moments.", "The chief couplings in meV, each with the first atom's number of such neighbours and how their spins lie: Mn–Mn −1.36 (6 at 7.20 Å, 67% opposed), −4.38 (6 at 7.31 Å, 67% opposed).", "All of one atom's couplings add up to: Mn +11.5 meV. In such a sum each counts as positive where it favours this order. In the model, parallel spins lie 23 meV per spin above this order, with the structure held.", "Cooled in UppASD, the model ends in a spiral or canted state, 1.0 meV per spin below this order. That gain is 15.2% of the cooled state's energy. In that state the Mn–Mn pairs at 7.31 Å that are parallel in this order have a mean cosine of −0.31, and the Mn–Mn pairs at 7.31 Å that are opposed in this order have a mean cosine of −0.57. The gain is under twice what the fit misses its own energies by, so it doesn't show which state is really lower.", "In a classical Monte Carlo (UppASD) the cooled state orders at 17 K, against 52 K in mean field. That state isn't the collinear order that was calculated. In one direction the order has next to no stiffness, so the Monte Carlo's figure depends much on the shape of the sample that was simulated, and isn't given as a value. The Curie–Weiss temperature is −133 K.", "The remaining notes are on the crystal's structure and ground state.", "Calculated moments can open a gap as narrow as this crystal's in one that is really a metal, as r²SCAN's do in TaSe₂, though a real gap may also be wider."]}, "run_times": {"this_property": ["r²SCAN+rVV10 single point, 6 runs (24 atoms, spin-polarised): from 18 s to 30 s (both of those: 32 k-points) on 16 vCPUs (AMD EPYC), summing to 2.4 min.", "UppASD, classical Heisenberg Monte Carlo temperature scan with the model's ground state (2 spins and 12 couplings per cell, supercells of some thousands of spins): 29 s on 16 vCPUs (AMD EPYC).", "Together these used 46 vCPU-minutes."]}}